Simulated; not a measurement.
{"material": "amorphous Ni₆₇Ir₂₂Ta₁₁", "nominal_atomic_percent": {"Ir": 22.0, "Ni": 67.0, "Ta": 11.0}, "how_its_cells_were_made": "The learned potential PET-MAD-S 1.6 cooled 6 melts of about 99 atoms (starting temperature 1900 to 2200 K) at 15 to 17 K/ps, with its pressure corrected to DFT's, to 45% of their starting temperature, and then to 300 K in a few ps. VASP, in r²SCAN at one k-point, without spin, then relaxed each glass's atoms and volume at 0 K. So fast a quench leaves more disorder than a real glass has, and the composition may really crystallise or unmix.", "cell": "Number 2 of 5. One cell's values scatter about the glass's.", "atoms_in_the_cell": {"Ir": 21, "Ni": 65, "Ta": 11}, "structure": {"method": "A learned potential's quench, relaxed in r²SCAN by VASP.", "cubic_cell_side_angstrom": 10.62, "positions_angstrom": {"Ir": [[1.01, 10.31, 7.95], [0.18, 3.68, 10.0], [4.68, 4.93, 5.02], [10.49, 3.75, 2.09], [7.17, 9.01, 10.06], [1.26, 6.1, 9.39], [3.37, 8.98, 7.7], [1.23, 2.1, 3.51], [6.38, 4.06, 6.87], [0.37, 4.21, 7.48], [4.03, 1.82, 0.41], [8.01, 0.99, 7.97], [3.7, 2.43, 4.62], [2.95, 6.79, 0.73], [0.11, 7.77, 7.74], [1.34, 5.92, 2.69], [5.46, 6.46, 10.32], [8.93, 9.33, 3.94], [0.66, 10.35, 0.21], [2.86, 10.62, 3.92], [8.17, 2.88, 3.01]], "Ni": [[1.75, 2.77, 6.12], [2.82, 8.19, 2.97], [9.82, 1.32, 1.69], [5.23, 0.42, 4.88], [5.68, 10.43, 0.94], [9.66, 5.77, 3.84], [6.43, 2.16, 1.07], [5.56, 3.7, 2.65], [0.97, 8.1, 1.41], [8.34, 5.12, 2.05], [10.1, 7.91, 10.2], [8.2, 2.65, 5.97], [8.76, 5.14, 6.68], [4.81, 1.31, 2.7], [9.63, 10.0, 6.4], [0.92, 0.57, 5.49], [1.94, 8.51, 9.7], [4.31, 4.42, 0.56], [9.49, 5.61, 9.1], [6.52, 2.65, 9.24], [5.45, 9.84, 6.81], [4.91, 7.93, 1.6], [5.8, 1.67, 6.91], [9.07, 9.69, 1.11], [7.56, 9.25, 7.28], [8.26, 7.4, 8.35], [4.89, 4.62, 8.79], [3.97, 8.87, 5.2], [7.53, 0.36, 5.54], [10.32, 5.8, 0.77], [7.9, 0.77, 10.49], [10.01, 1.43, 9.51], [1.95, 4.5, 0.79], [6.78, 6.62, 6.39], [7.09, 8.71, 2.06], [6.67, 4.4, 0.31], [4.45, 7.01, 6.52], [9.39, 7.56, 2.13], [5.17, 7.16, 3.99], [4.14, 2.2, 8.69], [2.16, 4.4, 4.43], [0.43, 7.78, 3.89], [2.66, 4.04, 9.17], [5.74, 7.9, 8.27], [3.56, 6.75, 8.85], [3.8, 5.53, 2.73], [1.59, 2.06, 8.49], [8.63, 3.1, 0.42], [10.22, 1.81, 7.01], [7.61, 7.1, 3.65], [4.39, 8.82, 10.11], [6.2, 2.53, 4.63], [8.69, 3.35, 8.47], [9.32, 9.76, 9.0], [6.11, 5.94, 2.13], [2.78, 6.68, 4.77], [5.03, 9.54, 3.14], [2.92, 0.23, 9.45], [3.95, 3.45, 6.85], [6.58, 8.82, 4.97], [7.15, 5.36, 8.74], [9.49, 1.18, 4.33], [1.5, 2.03, 0.81], [0.54, 6.08, 5.67], [3.16, 3.18, 2.3]], "Ta": [[10.23, 3.63, 4.94], [9.03, 7.51, 5.76], [0.52, 10.16, 2.91], [5.59, 0.21, 9.06], [3.11, 10.09, 1.26], [2.55, 5.48, 7.01], [7.24, 4.86, 4.5], [7.93, 6.74, 0.3], [7.22, 0.48, 2.94], [1.52, 8.78, 5.79], [3.27, 0.78, 6.73]]}}, "density": {"method": "The volume that VASP's r²SCAN gave after the learned potential's quench.", "known_error": "Against 31 measured amorphous metals it was 3% high on average, and its root-mean-square error in a change was 9%.", "g_per_cm3": 13.6}, "resistivity": {"method": "Calculated by the Kubo–Greenwood formula, in r²SCAN without spin, by our plane-wave PAW DFT code, at 500 eV on a shifted 3×3×3 mesh. The formula's delta function is broadened to a half-width of 0.1 eV at 1/e of its height. The conductivity is averaged over the axes. The structure is VASP's relaxed one, with no thermal motion, so the temperature enters only by the Fermi function. Spin–orbit coupling, localisation beyond the cell, and a real sample's impurities, voids and surfaces are left out.", "known_error": "It narrowly missed our bar on 93 measured amorphous metals with under 40% of Mn, Fe and Co. It was about 10% low on average, and the root-mean-square error of the logarithm was 26% (32% among films), against 53% for one constant. By a split made afterwards, the 71 that are based on transition metals give 21% against 28%, with 83% of clearly different pairs in the right order, where our bar is 85%. All ten that measure over 300 µΩ cm came out at 0.4 to 0.7 of that. Only one of the 93 held nitrogen, and none was a boride or phosphide of an early transition metal.", "cautions": ["Some of these results are doubtful; see the notes after them."], "at_300_k_microohm_cm": 106.0, "at_other_broadenings_microohm_cm": {"0.05 eV": 104.0, "0.2 eV": 107.0, "0.4 eV": 108.0}, "notes_on_the_results": {"cautions": ["In this cell, Bragg reflections are stronger than in most of our glasses, and such partial order can lower the resistivity.", "Among the checked alloys that were calculated at 100 to 200 µΩ cm, one constant did as well as this method (22%), so a small difference from another such alloy may not be real."]}}, "density_of_states": {"method": "Our sums over the same levels, in r²SCAN without spin, by our plane-wave PAW DFT code, each broadened by exp(−x²/s²) with s = 0.15 eV, and counting both spins.", "known_error": "It wasn't checked against measurements. A measured Sommerfeld coefficient is larger than the bare one, by the electrons' coupling to vibrations and spins.", "at_the_fermi_level_per_ev_and_atom": 1.3}, "run_times": ["r²SCAN ground state and Kubo–Greenwood sums in our DFT code (97 atoms): 265 s on 16 vCPUs (AMD EPYC)."]}